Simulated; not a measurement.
{"formula": "GdCrOSe2", "space_group": "C2/m", "property": "relaxed structure and formation energy", "method": {"name": "r²SCAN", "program": "dft", "known_error": "On magnetic metals in our tests, it missed measured formation enthalpies by 0.08 eV per atom and volumes by 2% on average. Its competing phases and elements may have used any of our builds. Put on one zero, their energies agreed within 0.13 meV per atom in nine of ten, but about one magnetic run in fifty ended in another state."}, "notes": ["A learned potential took the relaxation's first steps, and DFT finished it. No distortion of lower symmetry was looked for, except any that an order of spins or orbitals brings, so the crystal may be unstable against one.", "The hull is built from a list of measured and predicted phases of these elements, in the same method. Most of those were relaxed by a learned potential and then loosely by DFT, which in a few left the potential's cell as it was.", "In our tests the cohesive energies of 22 transition metals missed by 0.4 eV per atom on average, and a compound carries its elements' errors in proportion.", "A label such as Cr1 counts that element's sites, in the structure's order.", "Our list of phases has no other structure of this formula, so none was compared.", "r²SCAN can give a metal moments that are too large, or that the real one lacks, and can choose the wrong order."], "caution": "Some of these results are doubtful; see the notes after them.", "values": {"formation_energy_eV_per_atom": -2.076, "energy_above_hull_meV_per_atom": 9, "cohesive_energy_eV_per_atom": 5.16, "band_gap_eV": 0.0, "states_at_fermi_level_per_eV_per_atom": 0.05, "unenhanced_sommerfeld_coefficient_mJ_per_K2_per_mol_of_atoms": 0.12, "density_g_per_cm3": 7.11, "volume_Å3_per_atom": 17.89, "magnetic_order": "antiferromagnetic", "kind_of_order_is_decided_in_this_method": true, "net_moment_μB_per_formula_unit": 0.0, "dimensions_of_bonding": 3, "is_polar": false, "nearest_neighbours_Å": {"Cr–O": 2.0, "Gd–O": 2.3, "Cr–Se": 2.52}, "neighbours": {"Gd": "3 O (2 at 2.30 and 1 at 2.35 Å) and 6 Se at 3.09 to 3.22 Å [1 more Se at 3.84 Å]", "Cr1": "6 Se at 2.52 Å [CrSe₆ octahedron, angles 83 to 97°]", "Cr2": "2 O at 2.00 Å (180° apart) and 4 Se at 2.56 Å [CrO₂Se₄ octahedron, angles 85 to 95°]", "O": "1 Cr at 2.00 Å and 3 Gd (2 at 2.30 and 1 at 2.35 Å)", "Se1": "3 Cr (1 at 2.52 and 2 at 2.56 Å) and 3 Gd (2 at 3.20 and 1 at 3.22 Å)", "Se2": "2 Cr at 2.52 Å (97° apart) and 3 Gd (2 at 3.09 and 1 at 3.18 Å)"}, "shortest_distances_of_other_pairs_Å": {"Gd–Cr": 3.5, "Gd–Gd": 3.67, "Cr–Cr": 3.78}, "lowest_mixture_of_other_formulas": [{"formula": "Cr2Se3", "space_group": "R-3", "share_of_atoms": 0.5, "formation_energy_eV_per_atom": -0.834, "structure_is_from": "the Materials Project"}, {"formula": "Gd2O2Se", "space_group": "P-3m1", "share_of_atoms": 0.5, "formation_energy_eV_per_atom": -3.336, "structure_is_from": "the Materials Project"}], "energy_above_that_mixture_meV_per_atom": 9}, "structure": {"cell": {"a": 11.612, "b": 3.782, "c": 8.149, "beta": 91.19}, "sites": [["Gd", "4i", 0.2278, 0, 0.3087], ["Cr", "2a", 0, 0, 0], ["Cr", "2d", 0, 0.5, 0.5], ["O", "4i", 0.3334, 0, 0.5581], ["Se", "4i", 0.05, 0, 0.7004], ["Se", "4i", 0.3573, 0, 0.9681]], "relaxed_in": "r²SCAN", "before_relaxation": {"source": "a guess, made by putting other elements into another crystal's structure, and relaxing or resizing it with learned potentials", "space_group": "C2/m", "cell": {"a": 11.636, "b": 3.773, "c": 8.165, "beta": 91.71}, "sites": [["Gd", "4i", 0.2273, 0, 0.3089], ["Cr", "2a", 0, 0, 0], ["Cr", "2d", 0, 0.5, 0.5], ["O", "4i", 0.3339, 0, 0.5575], ["Se", "4i", 0.0502, 0, 0.7012], ["Se", "4i", 0.3574, 0, 0.9673]]}}, "notes_on_the_results": {"notes": ["The states at the Fermi level are averaged over about 0.1 eV. Its bands overlap so little that this average may be what gives it most of them, so they and the Sommerfeld coefficient are only rough.", "Through its 3 O and 6 Se, Gd shares faces with 2 Gd and 2 Cr, edges with 4 Gd and 4 Cr, and corners with 4 Gd and 4 Cr. Through its 6 Se, Cr1 shares faces with 2 Gd, edges with 4 Gd and 2 Cr, and corners with 4 Gd and 4 Cr (Cr–Se–Cr 124°). Through its 2 O and 4 Se, Cr2 shares faces with 2 Gd, edges with 4 Gd and 2 Cr, and corners with 4 Gd and 4 Cr (Cr–Se–Cr 124°).", "The formation energy is relative to ferromagnetic hcp Gd, antiferromagnetic bcc Cr, O₂ molecules and trigonal Se.", "The relaxed crystal is itself among the listed phases, one built by analogy with a form of GdCrOTe₂.", "It has no gap, as the valence and conduction bands overlap, by at least 0.05 eV.", "Its bands, in r²SCAN, touch or overlap only slightly, and that functional can close a real gap."]}, "run_times": {"relaxation_and_ground_state": ["The learned potential PET-OMat, first guess at the structure, which DFT may not use (10 atoms): 9 s on 4 vCPUs (Intel Xeon).", "r²SCAN single point (10 atoms, 48 k-points, spin-polarised): 28 s on 4 vCPUs (Intel Xeon).", "r²SCAN single point, 18 runs (spin-polarised): from 8 s (10 atoms, 324 k-points, light settings) to 79 s (20 atoms, 162 k-points, light settings) on 16 vCPUs, summing to 8.3 min.", "r²SCAN relaxation, 2 runs (spin-polarised): 20 s (10 atoms, 240 k-points, 6 steps) and 49 s (20 atoms, 270 k-points, 5 steps) on 16 vCPUs (AMD EPYC).", "r²SCAN single point with band energies, 2 runs (20 atoms, 270 k-points, spin-polarised): 30 s (bands at 25 k-points) and 1.7 min (bands at 204 k-points) on 16 vCPUs (AMD EPYC).", "Together these used 3.2 vCPU-hours."]}}